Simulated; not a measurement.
{"series": "Br on Se in γ-InSe", "what_changes": "the dopant's concentration, and with it the shape of its ordered array", "about": "These values are gathered from the members' own records, and the series may have further members that aren't given here. A pair of members is compared in the methods that have both. The methods disagree on it if two put it in opposite orders, each by more than any stated margin, and it's otherwise too close to tell if one is within that margin. Signs are counted likewise. A percentage is null where the mean size is within the margin. Agreement between methods doesn't show that they're right.", "quantities": [{"quantity": "free electrons for each dopant, with holes negative", "methods_and_checks": ["Plane-wave PAW calculations in VASP 6.6.1 (our patched build) of ordered supercells with the undoped lattice, on r²SCAN's structures (with rVV10 in a layered host), with no spin–orbit coupling. Our own script unfolds their bands onto the host's."], "members": [{"member": "2% of the Se sites (3.4×10²⁰ cm⁻³)", "note": "It takes the site Se 3a, beside 3 In (in its layer's upper half, along z). Another site or form lies close, and the other methods might prefer it.", "r²SCAN": 1.0, "TASK": 1.0, "LAK": 1.0}, {"member": "3.12% of the Se sites (5.3×10²⁰ cm⁻³)", "note": "It takes the site Se 3a, beside 3 In (in its layer's upper half, along z). Another site or form lies close, and the other methods might prefer it.", "HSE06": 1.0, "r²SCAN": 1.0, "TASK": 1.0, "LAK": 1.0}, {"member": "6.25% of the Se sites (1.1×10²¹ cm⁻³)", "note": "It takes the site Se 3a, beside 3 In (in its layer's upper half, along z). Another site or form lies close, and the other methods might prefer it. In HSE06, r²SCAN, TASK and LAK it has a moment. In HSE06, r²SCAN, TASK and LAK its carriers are neither clearly free nor clearly bound. In HSE06, r²SCAN and LAK a band edge isn't well defined. In TASK other states lie between the host's edges, so the cell's own gap is narrower."}], "agreement": {"margin": 0.15, "all methods": {"on_each_member's_sign": {"agree": 2, "disagree": 0}, "on_each_pair's_order": {"agree": 0, "disagree": 0, "too_close_to_tell": 1}}, "TASK against r²SCAN": {"on_each_member's_sign": {"agree": 2, "disagree": 0}, "on_each_pair's_order": {"agree": 0, "disagree": 0, "too_close_to_tell": 1}, "mean_difference": 0.0, "mean_absolute_difference_as_percent_of_the_mean_size": 0.0, "mean_absolute_difference_in_changes_between_members_as_percent_of_their_mean_size": null}, "LAK against r²SCAN": {"on_each_member's_sign": {"agree": 2, "disagree": 0}, "on_each_pair's_order": {"agree": 0, "disagree": 0, "too_close_to_tell": 1}, "mean_difference": 0.0, "mean_absolute_difference_as_percent_of_the_mean_size": 0.0, "mean_absolute_difference_in_changes_between_members_as_percent_of_their_mean_size": null}}}, {"quantity": "the change in the gap between the host's band edges, at the undoped lattice, in eV", "methods_and_checks": ["Plane-wave PAW calculations in VASP 6.6.1 (our patched build) of ordered supercells with the undoped lattice, on r²SCAN's structures (with rVV10 in a layered host), with no spin–orbit coupling. Our own script unfolds their bands onto the host's. None of these functionals has the carriers' dynamical screening, which narrows a real doped crystal's gap, and only the hybrid has part of their exchange. The gap's narrowing by carriers missed our check: for Si in β-Ga₂O₃ and Zn in GaAs, HSE06 gave only about 12% of that inferred from measurements, and the meta-GGAs about 5%. For 11 isovalent dopants in tetrahedral hosts and In₂O₃, HSE06's change of gap, with the lattice free, always had the measured sign, and a median error of 0.02 eV, or 18% (15 to 34% in the meta-GGAs). It missed our check on the differences between one host's dopants. The array's shape matters. For 147 dopants in two shapes of cell, scaled to one concentration, r²SCAN's change of gap differed by a median of 0.012 eV (28% of it), and for one in ten by over 0.04 eV, or more than its own size. The edges are the host's own, at Z and at Z, and each is the mean of any states that the dopant splits, at one k-point of the cell. Its own states, a split-off one or another valley may lie further into the gap."], "members": [{"member": "2% of the Se sites (3.4×10²⁰ cm⁻³)", "note": "It takes the site Se 3a, beside 3 In (in its layer's upper half, along z). Another site or form lies close, and the other methods might prefer it.", "r²SCAN": -0.012, "TASK": -0.022, "LAK": -0.016}, {"member": "3.12% of the Se sites (5.3×10²⁰ cm⁻³)", "note": "It takes the site Se 3a, beside 3 In (in its layer's upper half, along z). Another site or form lies close, and the other methods might prefer it.", "HSE06": -0.029, "r²SCAN": -0.013, "TASK": -0.03, "LAK": -0.019}, {"member": "6.25% of the Se sites (1.1×10²¹ cm⁻³)", "note": "It takes the site Se 3a, beside 3 In (in its layer's upper half, along z). Another site or form lies close, and the other methods might prefer it. In HSE06, r²SCAN, TASK and LAK it has a moment. In HSE06, r²SCAN, TASK and LAK its carriers are neither clearly free nor clearly bound. In HSE06, r²SCAN and LAK a band edge isn't well defined. In TASK other states lie between the host's edges, so the cell's own gap is narrower.", "TASK": 0.067}], "agreement": {"margin": 0.01, "all methods": {"on_each_member's_sign": {"agree": 2, "disagree": 0}, "on_each_pair's_order": {"agree": 0, "disagree": 0, "too_close_to_tell": 1}}, "r²SCAN against TASK": {"on_each_member's_sign": {"agree": 2, "disagree": 0}, "on_each_pair's_order": {"agree": 0, "disagree": 0, "too_close_to_tell": 1}, "mean_difference": 0.0135, "mean_absolute_difference_as_percent_of_the_mean_size": 51.9, "mean_absolute_difference_in_changes_between_members_as_percent_of_their_mean_size": null}, "LAK against TASK": {"on_each_member's_sign": {"agree": 2, "disagree": 0}, "on_each_pair's_order": {"agree": 0, "disagree": 0, "too_close_to_tell": 1}, "mean_difference": 0.0085, "mean_absolute_difference_as_percent_of_the_mean_size": 32.7, "mean_absolute_difference_in_changes_between_members_as_percent_of_their_mean_size": null}}}, {"quantity": "the electrons' optical mass, in free electron masses", "methods_and_checks": ["Plane-wave PAW calculations in VASP 6.6.1 (our patched build) of ordered supercells with the undoped lattice, on r²SCAN's structures (with rVV10 in a layered host), with no spin–orbit coupling. Our own script unfolds their bands onto the host's. The masses missed our check against measured plasma energies: for 10 pairs of host and dopant, HSE06's median error was 32%, and the meta-GGAs' 19 to 34%. In HSE06, Mo in In₂O₃ got no mass, and counts as a miss. P in Ge was within 1%, Sn in In₂O₃ about 10% too light, C in GaAs 45% too heavy, and Nb in SrTiO₃ 65% too light. Two labs' masses for Al in ZnO themselves differ by a factor of 1.8. Between two shapes of cell, for 120 donors and acceptors in r²SCAN, the dopant's effect on the Fermi level differed by a median of 0.006 eV (2% of its depth), and for one in ten by over 0.04 eV (9%). Its effect on the mass differed by under 4% of the mass for nine in ten."], "members": [{"member": "2% of the Se sites (3.4×10²⁰ cm⁻³)", "note": "It takes the site Se 3a, beside 3 In (in its layer's upper half, along z). Another site or form lies close, and the other methods might prefer it.", "r²SCAN": 0.33, "TASK": 0.383, "LAK": 0.331}, {"member": "3.12% of the Se sites (5.3×10²⁰ cm⁻³)", "note": "It takes the site Se 3a, beside 3 In (in its layer's upper half, along z). Another site or form lies close, and the other methods might prefer it.", "HSE06": 0.336, "r²SCAN": 0.356, "TASK": 0.415, "LAK": 0.364}], "agreement": {"margin": 0.03, "all methods": {"on_each_member's_sign": {"agree": 2, "disagree": 0}, "on_each_pair's_order": {"agree": 0, "disagree": 0, "too_close_to_tell": 1}}, "TASK against r²SCAN": {"on_each_member's_sign": {"agree": 2, "disagree": 0}, "on_each_pair's_order": {"agree": 0, "disagree": 0, "too_close_to_tell": 1}, "mean_difference": 0.056, "mean_absolute_difference_as_percent_of_the_mean_size": 16.3, "mean_absolute_difference_in_changes_between_members_as_percent_of_their_mean_size": null}, "LAK against r²SCAN": {"on_each_member's_sign": {"agree": 2, "disagree": 0}, "on_each_pair's_order": {"agree": 0, "disagree": 0, "too_close_to_tell": 1}, "mean_difference": 0.0045, "mean_absolute_difference_as_percent_of_the_mean_size": 1.3, "mean_absolute_difference_in_changes_between_members_as_percent_of_their_mean_size": null}}}, {"quantity": "the electrons' optical mass over that of the undoped host's rigid bands with as many, less one, in %", "methods_and_checks": ["Plane-wave PAW calculations in VASP 6.6.1 (our patched build) of ordered supercells with the undoped lattice, on r²SCAN's structures (with rVV10 in a layered host), with no spin–orbit coupling. Our own script unfolds their bands onto the host's. Between two shapes of cell, for 120 donors and acceptors in r²SCAN, the dopant's effect on the Fermi level differed by a median of 0.006 eV (2% of its depth), and for one in ten by over 0.04 eV (9%). Its effect on the mass differed by under 4% of the mass for nine in ten."], "members": [{"member": "2% of the Se sites (3.4×10²⁰ cm⁻³)", "note": "It takes the site Se 3a, beside 3 In (in its layer's upper half, along z). Another site or form lies close, and the other methods might prefer it.", "r²SCAN": 5.0, "TASK": 6.0, "LAK": 3.0}, {"member": "3.12% of the Se sites (5.3×10²⁰ cm⁻³)", "note": "It takes the site Se 3a, beside 3 In (in its layer's upper half, along z). Another site or form lies close, and the other methods might prefer it.", "HSE06": 2.0, "r²SCAN": 4.0, "TASK": 5.0, "LAK": 4.0}], "agreement": {"margin": 8.0, "all methods": {"on_each_member's_sign": {"agree": 0, "disagree": 0, "too_close_to_tell": 2}, "on_each_pair's_order": {"agree": 0, "disagree": 0, "too_close_to_tell": 1}}, "TASK against r²SCAN": {"on_each_member's_sign": {"agree": 0, "disagree": 0, "too_close_to_tell": 2}, "on_each_pair's_order": {"agree": 0, "disagree": 0, "too_close_to_tell": 1}, "mean_difference": 1.0, "mean_absolute_difference_as_percent_of_the_mean_size": null, "mean_absolute_difference_in_changes_between_members_as_percent_of_their_mean_size": null}, "LAK against r²SCAN": {"on_each_member's_sign": {"agree": 0, "disagree": 0, "too_close_to_tell": 2}, "on_each_pair's_order": {"agree": 0, "disagree": 0, "too_close_to_tell": 1}, "mean_difference": -1.0, "mean_absolute_difference_as_percent_of_the_mean_size": null, "mean_absolute_difference_in_changes_between_members_as_percent_of_their_mean_size": null}}}, {"quantity": "the change in the gap once the lattice is free, in eV", "methods_and_checks": ["Plane-wave PAW calculations in VASP 6.6.1 (our patched build) of ordered supercells with the undoped lattice, on r²SCAN's structures (with rVV10 in a layered host), with no spin–orbit coupling. Our own script unfolds their bands onto the host's. None of these functionals has the carriers' dynamical screening, which narrows a real doped crystal's gap, and only the hybrid has part of their exchange. The gap's narrowing by carriers missed our check: for Si in β-Ga₂O₃ and Zn in GaAs, HSE06 gave only about 12% of that inferred from measurements, and the meta-GGAs about 5%. For 11 isovalent dopants in tetrahedral hosts and In₂O₃, HSE06's change of gap, with the lattice free, always had the measured sign, and a median error of 0.02 eV, or 18% (15 to 34% in the meta-GGAs). It missed our check on the differences between one host's dopants. The array's shape matters. For 147 dopants in two shapes of cell, scaled to one concentration, r²SCAN's change of gap differed by a median of 0.012 eV (28% of it), and for one in ten by over 0.04 eV, or more than its own size. The edges are the host's own, at Z and at Z, and each is the mean of any states that the dopant splits, at one k-point of the cell. Its own states, a split-off one or another valley may lie further into the gap. To that is added the undoped host's change of gap, in r²SCAN+rVV10, under the strain that would free the doped cell."], "members": [{"member": "3.12% of the Se sites (5.3×10²⁰ cm⁻³)", "note": "It takes the site Se 3a, beside 3 In (in its layer's upper half, along z). Another site or form lies close, and the other methods might prefer it.", "HSE06": -0.069, "r²SCAN": -0.053, "TASK": -0.07, "LAK": -0.059}, {"member": "6.25% of the Se sites (1.1×10²¹ cm⁻³)", "note": "It takes the site Se 3a, beside 3 In (in its layer's upper half, along z). Another site or form lies close, and the other methods might prefer it. In HSE06, r²SCAN, TASK and LAK it has a moment. In HSE06, r²SCAN, TASK and LAK its carriers are neither clearly free nor clearly bound. In HSE06, r²SCAN and LAK a band edge isn't well defined. In TASK other states lie between the host's edges, so the cell's own gap is narrower.", "TASK": 0.065}]}, {"quantity": "the lattice's mean linear strain over the dopants' density, in Å³", "methods_and_checks": [{"for": ["3.12% of the Se sites (5.3×10²⁰ cm⁻³)"], "about": "r²SCAN+rVV10 in VASP 6.6.1 (our patched build): the stress of an ordered supercell, relaxed at the undoped lattice, over the host's stiffness. Against measured lattices, for 17 dopants in Si, Ge, diamond, GaAs, GaSb and two oxides, the median error in the strain over the dopants' density was 0.25 Å³, or 9%, with every sign right, which passed our check. In those oxides, Nb's in SrTiO₃ was 1% too large, and Sn's in In₂O₃ 37% too small. It has no layered host. "}, {"for": ["6.25% of the Se sites (1.1×10²¹ cm⁻³)"], "about": "r²SCAN+rVV10 in VASP 6.6.1 (our patched build): the stress of an ordered supercell, relaxed at the undoped lattice, over the host's stiffness. Against measured lattices, for 17 dopants in Si, Ge, diamond, GaAs, GaSb and two oxides, the median error in the strain over the dopants' density was 0.25 Å³, or 9%, with every sign right, which passed our check. In those oxides, Nb's in SrTiO₃ was 1% too large, and Sn's in In₂O₃ 37% too small. It has no layered host."}], "members": [{"member": "3.12% of the Se sites (5.3×10²⁰ cm⁻³)", "note": "It takes the site Se 3a, beside 3 In (in its layer's upper half, along z). Another site or form lies close, and the other methods might prefer it.", "r²SCAN+rVV10": 2.2}, {"member": "6.25% of the Se sites (1.1×10²¹ cm⁻³)", "note": "It takes the site Se 3a, beside 3 In (in its layer's upper half, along z). Another site or form lies close, and the other methods might prefer it. In HSE06, r²SCAN, TASK and LAK it has a moment. In HSE06, r²SCAN, TASK and LAK its carriers are neither clearly free nor clearly bound. In HSE06, r²SCAN and LAK a band edge isn't well defined. In TASK other states lie between the host's edges, so the cell's own gap is narrower.", "r²SCAN+rVV10": 1.34}]}, {"quantity": "the strain across c over the dopants' density, in Å³", "methods_and_checks": [{"for": ["3.12% of the Se sites (5.3×10²⁰ cm⁻³)"], "about": "r²SCAN+rVV10 in VASP 6.6.1 (our patched build): the stress of an ordered supercell, relaxed at the undoped lattice, over the host's stiffness. Against measured lattices, for 17 dopants in Si, Ge, diamond, GaAs, GaSb and two oxides, the median error in the strain over the dopants' density was 0.25 Å³, or 9%, with every sign right, which passed our check. In those oxides, Nb's in SrTiO₃ was 1% too large, and Sn's in In₂O₃ 37% too small. It has no layered host. "}, {"for": ["6.25% of the Se sites (1.1×10²¹ cm⁻³)"], "about": "r²SCAN+rVV10 in VASP 6.6.1 (our patched build): the stress of an ordered supercell, relaxed at the undoped lattice, over the host's stiffness. Against measured lattices, for 17 dopants in Si, Ge, diamond, GaAs, GaSb and two oxides, the median error in the strain over the dopants' density was 0.25 Å³, or 9%, with every sign right, which passed our check. In those oxides, Nb's in SrTiO₃ was 1% too large, and Sn's in In₂O₃ 37% too small. It has no layered host."}], "members": [{"member": "3.12% of the Se sites (5.3×10²⁰ cm⁻³)", "note": "It takes the site Se 3a, beside 3 In (in its layer's upper half, along z). Another site or form lies close, and the other methods might prefer it.", "r²SCAN+rVV10": 4.27}, {"member": "6.25% of the Se sites (1.1×10²¹ cm⁻³)", "note": "It takes the site Se 3a, beside 3 In (in its layer's upper half, along z). Another site or form lies close, and the other methods might prefer it. In HSE06, r²SCAN, TASK and LAK it has a moment. In HSE06, r²SCAN, TASK and LAK its carriers are neither clearly free nor clearly bound. In HSE06, r²SCAN and LAK a band edge isn't well defined. In TASK other states lie between the host's edges, so the cell's own gap is narrower.", "r²SCAN+rVV10": 0.91}]}, {"quantity": "the strain along c over the dopants' density, in Å³", "methods_and_checks": [{"for": ["3.12% of the Se sites (5.3×10²⁰ cm⁻³)"], "about": "r²SCAN+rVV10 in VASP 6.6.1 (our patched build): the stress of an ordered supercell, relaxed at the undoped lattice, over the host's stiffness. Against measured lattices, for 17 dopants in Si, Ge, diamond, GaAs, GaSb and two oxides, the median error in the strain over the dopants' density was 0.25 Å³, or 9%, with every sign right, which passed our check. In those oxides, Nb's in SrTiO₃ was 1% too large, and Sn's in In₂O₃ 37% too small. It has no layered host. "}, {"for": ["6.25% of the Se sites (1.1×10²¹ cm⁻³)"], "about": "r²SCAN+rVV10 in VASP 6.6.1 (our patched build): the stress of an ordered supercell, relaxed at the undoped lattice, over the host's stiffness. Against measured lattices, for 17 dopants in Si, Ge, diamond, GaAs, GaSb and two oxides, the median error in the strain over the dopants' density was 0.25 Å³, or 9%, with every sign right, which passed our check. In those oxides, Nb's in SrTiO₃ was 1% too large, and Sn's in In₂O₃ 37% too small. It has no layered host."}], "members": [{"member": "3.12% of the Se sites (5.3×10²⁰ cm⁻³)", "note": "It takes the site Se 3a, beside 3 In (in its layer's upper half, along z). Another site or form lies close, and the other methods might prefer it.", "r²SCAN+rVV10": -1.93}, {"member": "6.25% of the Se sites (1.1×10²¹ cm⁻³)", "note": "It takes the site Se 3a, beside 3 In (in its layer's upper half, along z). Another site or form lies close, and the other methods might prefer it. In HSE06, r²SCAN, TASK and LAK it has a moment. In HSE06, r²SCAN, TASK and LAK its carriers are neither clearly free nor clearly bound. In HSE06, r²SCAN and LAK a band edge isn't well defined. In TASK other states lie between the host's edges, so the cell's own gap is narrower.", "r²SCAN+rVV10": 2.2}]}]}